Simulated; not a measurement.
{"material": "amorphous SiO₂/largely crystalline HfO₂ with an oxide layer of 75% Y and 25% Tl", "family": "dipole layers between amorphous silica and largely crystalline hafnia", "design": {"dopant": "Tl", "codopant": "Y", "share": 75}, "added_cations_1e14_per_cm2": {"Tl": 1.81, "Y": 5.44}, "method": "Learned potentials made this structure. NEP89 quenched the two films, and PET-MAD relaxed them, and then, with every mass set to 25 u, melted the middle of the stack at 5000 K, held it at 3200 K for 4.5 ps, cooled it to 1400 K in 9 ps and then to 100 K, and relaxed it. r²SCAN at 500 eV (PAW, Γ point, dipole correction) then relaxed it for up to 12 steps, towards 0.12 eV/Å. Atoms tagged 0 stayed where the potentials put them, and those tagged 2 moved as one body. The undoped stacks' and crystalline oxides' values were calculated beforehand in the DFT code, with the same PAW files. A threshold shift is the vacuum step of a blank, which is the same stack with a layer of HfO₂, less this stack's.", "check_against_measurements": "This method missed its check: for six elements, differences between mean shifts were 0.32 V off, where 0.25 was allowed and predicting no change gives 0.44. That supports a large change's direction, and not its size. The other quantities are unchecked. No measured shift was compared for Tl. Measured with Y alone, in other stacks: −0.14 V for 0.1 nm of its oxide, and −0.22 V for 0.7 nm (Zheng et al., IEEE Transactions on Electron Devices, 2022).", "limits": "There is no silicon channel, gate metal or fixed charge, and the layer was put at the interface by hand. The potentials have no explicit long-range electrostatics. PET-MAD's energies favour large dipoles more than r²SCAN's do, so it probably exaggerates differences between layers. The slab's free faces can set its gap. The melt's height is fixed by an assumed volume for each oxide, which the added thickness mostly repeats.", "note": "This is one small glass. Its step scatters from glass to glass by 0.6 to 1.2 V, depending on the layer, so only the mean of many is a prediction. A state's shares are as the DFT code divides it among the atoms, and another division would give other shares.", "zero_of_the_shifts": "The blank only adds HfO₂ to HfO₂, which should shift nothing, yet its vacuum step lies 0.26 ± 0.05 V from that of the stack with no layer, for an unknown cause. So the zero of these shifts is unsure by about that much, and those from the blank were mostly more negative than the measured ones.", "threshold_shift_of_all_cells_V": {"mean": -0.614, "standard_error": 0.071, "cells": 126, "mean_from_the_stack_with_no_layer": -0.345}, "r2SCAN": {"vacuum_step_hafnia_less_silica_eV": 0.066, "slab_gap_eV": 3.638, "highest_filled_state_shares": {"O": 0.95, "Si": 0.0, "Hf": 0.04, "Y": 0.0, "Tl": 0.0}, "lowest_empty_state_shares": {"O": 0.36, "Si": 0.0, "Hf": 0.03, "Y": 0.13, "Tl": 0.48}, "threshold_shift_V": -1.586, "largest_force_left_eV_per_angstrom": 0.062, "dopants": {"Tl": {"effective_coordination_number": 2.93, "oxygen_bond_angstrom": 2.582, "share_of_its_oxygens_on_Si": 0.0, "share_of_its_oxygens_on_Hf": 1.0}, "Y": {"effective_coordination_number": 4.93, "oxygen_bond_angstrom": 2.221, "share_of_its_oxygens_on_Si": 0.21, "share_of_its_oxygens_on_Hf": 0.75}}, "Si_O_Si_bridges": 46, "oxygens_on_one_Si": 4, "O_O_bonds": 0}, "structure_from_the_learned_potentials": {"cell_angstrom": [10.5, 10.5, 30.0], "elements": "O Si O Si O O O Si O O Si Si O O Si Si O Si O Si O O O O O O Si O O Si Si O Si O O O O O O O O O Si O Si Si Si Si O O O O O O O O Si Si O O O O Si Si O O Si O O O O Si O O Hf O Hf O O O O O O O Hf Hf O Hf O O O O O O O O O O O Hf O Hf O O O Hf Hf O Hf O Hf O O O O Hf O O O O O Hf Hf Hf O Hf O Hf O O O O O Hf Hf O Hf Hf Hf O Hf O Hf O O Y Tl Y Y Y Y O O O Tl O Y O O O O O", "tags": "100110101110011100010110001110011100100000011001011110001000101100111110121121111111111222122111222222212111222122212121222111112221211222211122111111111111111111", "positions_angstrom": [[5.625, 1.072, 12.692], [8.084, 5.656, 6.927], [2.458, 1.23, 8.124], [0.558, 1.665, 12.35], [4.009, 6.058, 10.244], [4.621, 7.228, 5.832], [2.495, 3.072, 10.164], [8.967, 0.831, 7.512], [3.796, 7.206, 12.6], [5.456, 8.179, 10.764], [2.912, 3.37, 11.695], [7.81, 8.662, 7.129], [7.625, 8.585, 8.762], [8.422, 7.068, 10.761], [3.016, 6.3, 11.512], [6.469, 9.085, 9.858], [8.011, 5.58, 8.556], [2.859, 3.557, 6.094], [8.404, 7.239, 6.6], [7.789, 6.526, 13.46], [5.014, 1.647, 7.57], [7.72, 6.704, 15.033], [9.844, 2.786, 12.382], [6.356, 9.006, 6.497], [0.539, 3.223, 8.292], [4.599, 8.04, 8.296], [5.85, 2.34, 11.719], [9.082, 4.53, 10.623], [6.339, 6.65, 12.741], [5.016, 5.669, 6.246], [3.93, 6.607, 8.722], [7.451, 9.556, 11.085], [1.226, 7.396, 9.521], [2.545, 4.894, 12.115], [9.648, 1.973, 6.563], [4.716, 5.544, 7.824], [0.759, 0.948, 10.866], [10.43, 6.488, 9.28], [6.643, 5.344, 6.162], [5.637, 10.237, 9.086], [2.336, 6.854, 8.48], [2.965, 3.714, 7.706], [6.07, 1.26, 8.717], [7.218, 3.145, 12.094], [5.283, 7.828, 12.356], [10.417, 3.417, 6.773], [4.815, 8.59, 6.766], [8.616, 8.503, 11.49], [9.85, 0.458, 8.806], [9.931, 9.338, 11.205], [6.46, 0.213, 15.092], [1.991, 2.424, 12.625], [1.725, 7.146, 11.046], [3.967, 4.629, 5.499], [7.546, 1.38, 8.07], [0.984, 8.976, 9.371], [5.298, 0.101, 14.001], [3.644, 0.997, 6.981], [3.87, 9.921, 6.551], [9.304, 4.615, 6.542], [4.505, 3.235, 11.911], [1.226, 3.705, 5.791], [9.003, 5.908, 9.785], [8.674, 3.865, 12.045], [8.76, 9.914, 6.724], [3.258, 1.998, 5.735], [0.136, 10.214, 10.012], [8.256, 8.386, 17.112], [5.973, 2.056, 10.118], [8.57, 5.147, 13.079], [8.55, 7.994, 13.046], [2.073, 2.758, 8.658], [10.282, 4.891, 18.695], [3.236, 9.084, 22.679], [8.545, 3.681, 19.078], [8.532, 2.455, 20.823], [1.484, 7.969, 22.964], [1.485, 7.675, 20.822], [1.512, 10.467, 20.45], [10.299, 2.376, 19.003], [0.354, 8.385, 15.117], [6.825, 2.43, 18.959], [4.99, 2.432, 20.757], [3.267, 4.883, 18.642], [3.296, 0.996, 20.386], [3.238, 6.309, 20.344], [3.196, 7.646, 18.819], [10.234, 0.056, 24.067], [8.483, 4.154, 24.493], [4.982, 4.153, 24.501], [8.985, 0.553, 16.032], [8.486, 1.348, 24.442], [1.486, 9.408, 24.491], [6.722, 10.291, 18.573], [6.771, 4.993, 18.506], [1.515, 5.173, 20.533], [10.233, 9.084, 22.678], [8.483, 9.406, 24.493], [4.983, 6.596, 24.444], [3.235, 5.304, 24.069], [10.231, 1.306, 22.482], [3.236, 0.053, 24.07], [1.481, 6.598, 24.436], [8.464, 10.395, 20.579], [1.48, 1.349, 24.44], [10.222, 1.006, 20.458], [10.274, 6.349, 20.338], [8.48, 5.178, 20.507], [6.734, 0.054, 24.069], [3.236, 3.834, 22.678], [8.482, 2.718, 22.967], [5.008, 10.361, 20.548], [6.73, 3.835, 22.68], [3.236, 1.307, 22.487], [4.984, 9.405, 24.496], [1.529, 3.696, 19.109], [6.728, 6.558, 22.487], [3.829, 0.341, 14.695], [6.731, 9.085, 22.677], [1.518, 2.482, 20.837], [10.234, 6.556, 22.483], [8.482, 7.969, 22.967], [6.732, 5.303, 24.071], [10.355, 1.411, 17.133], [5.022, 5.13, 20.463], [8.499, 8.917, 19.071], [6.762, 7.686, 19.057], [4.953, 8.878, 18.947], [1.487, 4.156, 24.493], [3.235, 6.557, 22.486], [4.987, 1.348, 24.445], [3.228, 2.382, 18.914], [8.485, 6.595, 24.437], [5.008, 3.617, 18.964], [6.733, 6.234, 20.432], [10.235, 3.832, 22.678], [4.984, 7.967, 22.968], [1.486, 2.718, 22.966], [10.235, 5.304, 24.066], [8.526, 7.699, 20.84], [6.724, 0.992, 20.385], [1.431, 0.217, 16.514], [4.983, 2.717, 22.97], [6.732, 1.309, 22.485], [8.731, 2.933, 17.106], [7.014, 1.41, 16.857], [10.324, 4.876, 16.016], [8.863, 9.046, 15.201], [3.249, 1.488, 16.841], [1.462, 9.02, 18.855], [1.712, 9.824, 14.561], [1.401, 2.876, 17.029], [5.097, 2.691, 17.038], [10.057, 10.396, 18.584], [3.181, 6.532, 16.56], [0.371, 0.565, 13.483], [6.816, 6.793, 17.021], [10.18, 7.711, 18.867], [5.36, 9.087, 13.338], [3.472, 10.318, 18.488], [5.082, 7.983, 17.06], [4.915, 7.686, 20.774]]}, "structure_after_r2SCAN": {"cell_angstrom": [10.5, 10.5, 30.0], "elements": "O Si O Si O O O Si O O Si Si O O Si Si O Si O Si O O O O O O Si O O Si Si O Si O O O O O O O O O Si O Si Si Si Si O O O O O O O O Si Si O O O O Si Si O O Si O O O O Si O O Hf O Hf O O O O O O O Hf Hf O Hf O O O O O O O O O O O Hf O Hf O O O Hf Hf O Hf O Hf O O O O Hf O O O O O Hf Hf Hf O Hf O Hf O O O O O Hf Hf O Hf Hf Hf O Hf O Hf O O Y Tl Y Y Y Y O O O Tl O Y O O O O O", "tags": "100110101110011100010110001110011100100000011001011110001000101100111110121121111111111222122111222222212111222122212121222111112221211222211122111111111111111111", "positions_angstrom": [[5.809, 1.066, 12.65], [8.084, 5.656, 6.927], [2.458, 1.23, 8.124], [0.617, 1.652, 12.339], [4.036, 6.068, 10.238], [4.621, 7.228, 5.832], [2.528, 3.095, 10.149], [8.967, 0.831, 7.512], [3.882, 7.227, 12.591], [5.528, 8.15, 10.772], [2.968, 3.382, 11.683], [7.81, 8.662, 7.129], [7.625, 8.585, 8.762], [8.428, 7.08, 10.741], [3.069, 6.325, 11.524], [6.492, 9.097, 9.866], [8.011, 5.58, 8.556], [2.859, 3.557, 6.094], [8.404, 7.239, 6.6], [7.919, 6.524, 13.448], [5.014, 1.647, 7.57], [7.984, 6.674, 15.011], [9.888, 2.755, 12.343], [6.356, 9.006, 6.497], [0.539, 3.223, 8.292], [4.599, 8.04, 8.296], [5.923, 2.352, 11.701], [9.135, 4.513, 10.576], [6.432, 6.637, 12.786], [5.016, 5.669, 6.246], [3.93, 6.607, 8.722], [7.489, 9.581, 11.07], [1.231, 7.394, 9.532], [2.622, 4.905, 12.119], [9.648, 1.973, 6.563], [4.716, 5.544, 7.824], [0.807, 0.957, 10.836], [10.43, 6.488, 9.28], [6.643, 5.344, 6.162], [5.637, 10.237, 9.086], [2.336, 6.854, 8.48], [2.965, 3.714, 7.706], [6.07, 1.26, 8.717], [7.27, 3.193, 12.044], [5.388, 7.817, 12.379], [10.417, 3.417, 6.773], [4.815, 8.59, 6.766], [8.647, 8.515, 11.475], [9.85, 0.458, 8.806], [9.952, 9.363, 11.194], [6.849, 0.215, 14.995], [2.042, 2.43, 12.593], [1.765, 7.15, 11.046], [3.967, 4.629, 5.499], [7.546, 1.38, 8.07], [0.984, 8.976, 9.371], [5.608, 0.108, 13.994], [3.644, 0.997, 6.981], [3.87, 9.921, 6.551], [9.304, 4.615, 6.542], [4.552, 3.201, 11.912], [1.226, 3.705, 5.791], [9.007, 5.908, 9.784], [8.745, 3.862, 12.011], [8.76, 9.914, 6.724], [3.258, 1.998, 5.735], [0.155, 10.227, 10.007], [8.82, 8.27, 17.094], [5.993, 2.076, 10.095], [8.68, 5.153, 13.014], [8.64, 8.0, 13.017], [2.073, 2.758, 8.658], [10.834, 4.817, 18.709], [3.814, 8.984, 22.683], [9.089, 3.6, 19.11], [9.09, 2.36, 20.826], [2.062, 7.87, 22.968], [2.052, 7.587, 20.818], [2.069, 10.389, 20.45], [10.85, 2.3, 19.017], [0.729, 8.402, 14.914], [7.376, 2.343, 18.958], [5.555, 2.338, 20.757], [3.824, 4.816, 18.648], [3.854, 0.914, 20.394], [3.8, 6.226, 20.354], [3.764, 7.577, 18.834], [10.813, -0.043, 24.071], [9.061, 4.054, 24.497], [5.56, 4.054, 24.505], [9.447, 0.464, 16.065], [9.064, 1.248, 24.446], [2.064, 9.308, 24.495], [7.272, 10.216, 18.561], [7.329, 4.907, 18.539], [2.078, 5.085, 20.542], [10.812, 8.984, 22.682], [9.061, 9.306, 24.497], [5.562, 6.497, 24.448], [3.814, 5.204, 24.073], [10.809, 1.207, 22.487], [3.814, -0.047, 24.074], [2.059, 6.498, 24.44], [9.02, 10.301, 20.574], [2.058, 1.25, 24.444], [10.775, 0.914, 20.468], [10.839, 6.276, 20.345], [9.041, 5.09, 20.525], [7.312, -0.045, 24.074], [3.815, 3.734, 22.682], [9.06, 2.618, 22.971], [5.568, 10.273, 20.557], [7.308, 3.735, 22.684], [3.814, 1.207, 22.491], [5.563, 9.305, 24.501], [2.082, 3.614, 19.135], [7.307, 6.458, 22.492], [4.176, 0.385, 14.724], [7.31, 8.986, 22.681], [2.081, 2.392, 20.841], [10.812, 6.456, 22.487], [9.061, 7.87, 22.971], [7.311, 5.203, 24.075], [10.844, 1.337, 17.151], [5.582, 5.041, 20.474], [9.068, 8.829, 19.057], [7.328, 7.62, 19.079], [5.517, 8.802, 18.966], [2.065, 4.056, 24.497], [3.813, 6.457, 22.49], [5.566, 1.248, 24.45], [3.771, 2.311, 18.928], [9.063, 6.495, 24.441], [5.558, 3.53, 18.988], [7.292, 6.151, 20.445], [10.813, 3.732, 22.682], [5.562, 7.867, 22.972], [2.064, 2.618, 22.97], [10.813, 5.204, 24.07], [9.11, 7.611, 20.832], [7.283, 0.899, 20.387], [1.904, 0.161, 16.488], [5.561, 2.617, 22.974], [7.311, 1.209, 22.49], [9.257, 2.858, 17.119], [7.506, 1.358, 16.845], [10.869, 4.791, 16.109], [9.25, 9.006, 15.158], [3.749, 1.422, 16.853], [2.028, 8.945, 18.868], [2.028, 9.896, 14.49], [1.914, 2.806, 17.034], [5.614, 2.619, 17.052], [10.609, 10.32, 18.586], [3.75, 6.49, 16.599], [0.506, 0.548, 13.468], [7.353, 6.697, 17.062], [10.755, 7.632, 18.859], [5.523, 9.092, 13.325], [4.021, 10.249, 18.489], [5.655, 7.928, 17.085], [5.49, 7.592, 20.78]]}, "run_times": ["melt and quench of 2 cells with the learned potential PET-MAD, 64 runs (162 atoms): 1,993 to 5,493 s each on 4 vCPUs (AMD EPYC, Intel Xeon).", "r²SCAN relaxation, 126 runs (162 atoms): 98 to 1,571 s each on 16 vCPUs (AMD EPYC, Intel Xeon).", "HSE06 single point, 3 runs (162 atoms): 834 to 1,563 s each on 16 vCPUs (Intel Xeon)."]}